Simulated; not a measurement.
{"material": "amorphous SiO₂/largely crystalline HfO₂ with an oxide layer of 75% Sn and 25% Mg", "family": "dipole layers between amorphous silica and largely crystalline hafnia", "design": {"dopant": "Sn", "codopant": "Mg", "share": 25}, "added_cations_1e14_per_cm2": {"Mg": 1.81, "Sn": 5.44}, "method": "Learned potentials made this structure. NEP89 quenched the two films, and PET-MAD relaxed them, and then, with every mass set to 25 u, melted the middle of the stack at 5000 K, held it at 3200 K for 4.5 ps, cooled it to 1400 K in 9 ps and then to 100 K, and relaxed it. r²SCAN at 500 eV (PAW, Γ point, dipole correction) then relaxed it for up to 12 steps, towards 0.12 eV/Å. Atoms tagged 0 stayed where the potentials put them, and those tagged 2 moved as one body. The undoped stacks' and crystalline oxides' values were calculated beforehand in the DFT code, with the same PAW files. A threshold shift is the vacuum step of a blank, which is the same stack with a layer of HfO₂, less this stack's.", "check_against_measurements": "This method missed its check: for six elements, differences between mean shifts were 0.32 V off, where 0.25 was allowed and predicting no change gives 0.44. That supports a large change's direction, and not its size. The other quantities are unchecked. No measured shift was compared for Sn.", "limits": "There is no silicon channel, gate metal or fixed charge, and the layer was put at the interface by hand. The potentials have no explicit long-range electrostatics. PET-MAD's energies favour large dipoles more than r²SCAN's do, so it probably exaggerates differences between layers. The slab's free faces can set its gap. The melt's height is fixed by an assumed volume for each oxide, which the added thickness mostly repeats.", "note": "This is one small glass. Its step scatters from glass to glass by 0.6 to 1.2 V, depending on the layer, so only the mean of many is a prediction. A state's shares are as the DFT code divides it among the atoms, and another division would give other shares.", "zero_of_the_shifts": "The blank only adds HfO₂ to HfO₂, which should shift nothing, yet its vacuum step lies 0.26 ± 0.05 V from that of the stack with no layer, for an unknown cause. So the zero of these shifts is unsure by about that much, and those from the blank were mostly more negative than the measured ones. This layer's mean shift is negative from the blank and positive from the stack with no layer, so the calculation doesn't show which way it moves a threshold.", "threshold_shift_of_all_cells_V": {"mean": -0.098, "standard_error": 0.077, "cells": 116, "mean_from_the_stack_with_no_layer": 0.179}, "r2SCAN": {"vacuum_step_hafnia_less_silica_eV": -1.775, "slab_gap_eV": 2.859, "highest_filled_state_shares": {"O": 0.95, "Si": 0.03, "Hf": 0.0, "Mg": 0.02, "Sn": 0.0}, "lowest_empty_state_shares": {"O": 0.58, "Si": 0.05, "Hf": 0.02, "Mg": 0.02, "Sn": 0.34}, "threshold_shift_V": -0.079, "largest_force_left_eV_per_angstrom": 0.083, "dopants": {"Mg": {"effective_coordination_number": 4.09, "oxygen_bond_angstrom": 2.051, "share_of_its_oxygens_on_Si": 0.44, "share_of_its_oxygens_on_Hf": 0.22}, "Sn": {"effective_coordination_number": 5.05, "oxygen_bond_angstrom": 2.031, "share_of_its_oxygens_on_Si": 0.67, "share_of_its_oxygens_on_Hf": 0.17}}, "Si_O_Si_bridges": 38, "oxygens_on_one_Si": 20, "O_O_bonds": 0}, "structure_from_the_learned_potentials": {"cell_angstrom": [10.5, 10.5, 29.0], "elements": "O O O O O O O O O O Si O O Si O Si O Si Si Si O O Si O Si Si O O O O O O O O O Si Si Si Si O O O O Si Si Si Si O O O O O O Si O Si Si Si O Si Si O O O Si O O O O O O O Hf O O Hf O O O Hf Hf O Hf O Hf Hf Hf Hf O Hf O O Hf O O O Hf Hf Hf O O O O O O O O O O O O Hf Hf O Hf Hf O O O Hf O O Hf O O O O O Hf O O O O O O Hf O O Hf O O O O Hf Mg Sn Sn O O O O O O O O O Sn O O Mg Sn O O Sn O Sn", "tags": "0000001010011001100101110011100000010111111100110101001010111010101111111112112222111122112121221122222111122212112212111111212121221221221122221111111111111111111111", "positions_angstrom": [[5.554, 1.892, 6.28], [6.562, 4.452, 5.772], [10.26, 9.547, 7.718], [0.335, 1.472, 8.836], [4.855, 10.169, 7.645], [3.696, 0.195, 5.304], [1.978, 4.602, 9.644], [0.95, 10.071, 5.391], [6.317, 8.312, 14.294], [6.982, 8.707, 7.746], [5.445, 3.518, 6.575], [8.631, 9.137, 15.948], [6.404, 1.508, 10.635], [2.313, 3.588, 6.208], [0.058, 5.784, 7.983], [3.496, 7.668, 9.773], [3.602, 7.452, 14.432], [0.138, 5.9, 6.369], [1.889, 1.726, 8.44], [5.639, 0.272, 16.2], [4.656, 7.613, 8.55], [2.119, 7.065, 9.188], [3.836, 4.315, 12.738], [8.717, 0.691, 9.729], [2.177, 0.62, 5.764], [10.296, 10.442, 9.046], [7.887, 3.474, 9.546], [4.621, 10.394, 12.056], [1.321, 3.251, 11.686], [8.821, 9.131, 5.687], [3.919, 3.954, 6.117], [5.776, 3.847, 8.164], [0.394, 7.495, 6.019], [2.238, 0.575, 7.373], [6.264, 9.827, 5.504], [6.015, 0.04, 11.226], [7.304, 8.705, 6.132], [7.118, 4.604, 16.006], [1.005, 5.876, 9.39], [3.904, 3.68, 11.229], [0.08, 9.531, 10.304], [0.178, 6.034, 10.787], [3.137, 9.186, 10.311], [5.596, 6.148, 11.48], [7.601, 5.665, 6.215], [6.919, 4.729, 8.968], [7.954, 2.049, 10.382], [6.685, 0.718, 15.112], [7.612, 5.646, 7.837], [6.224, 5.458, 10.174], [9.173, 5.46, 5.768], [2.38, 8.844, 12.786], [2.057, 3.175, 7.756], [10.387, 9.056, 6.175], [2.149, 0.722, 12.083], [5.102, 0.3, 6.161], [2.072, 7.973, 14.112], [5.566, 8.991, 8.51], [4.231, 6.898, 11.013], [3.055, 9.921, 11.786], [2.49, 3.371, 10.533], [7.103, 7.134, 5.678], [6.812, 7.065, 11.991], [1.957, 2.213, 5.342], [4.912, 8.11, 15.08], [1.336, 4.87, 5.858], [5.955, 9.46, 10.004], [0.872, 6.922, 13.901], [5.576, 4.106, 16.164], [2.604, 5.34, 12.833], [2.76, 1.952, 9.764], [7.288, 10.158, 12.188], [4.944, 3.128, 17.737], [3.094, 6.894, 18.251], [10.19, 7.064, 18.0], [1.402, 7.205, 22.163], [8.948, 8.438, 13.234], [8.423, 4.396, 19.928], [8.401, 5.84, 23.639], [10.152, 4.54, 23.268], [4.904, 1.956, 22.166], [4.904, 5.837, 23.636], [10.173, 5.647, 19.586], [8.39, 1.664, 20.034], [1.31, 2.989, 18.482], [8.611, 8.368, 17.779], [6.65, 9.789, 23.265], [6.654, 4.544, 23.266], [6.74, 2.061, 18.079], [6.546, 0.505, 19.465], [6.65, 8.316, 21.874], [4.508, 1.384, 16.579], [1.401, 1.954, 22.168], [1.414, 9.637, 19.842], [1.4, 8.645, 23.688], [8.399, 0.587, 23.643], [4.889, 8.123, 18.345], [10.154, 0.307, 19.488], [10.149, 9.791, 23.266], [3.152, 3.066, 21.882], [10.152, 3.066, 21.88], [8.398, 8.646, 23.686], [4.905, 3.396, 23.693], [5.077, 7.463, 16.503], [10.087, 1.739, 18.07], [4.965, 6.87, 20.014], [6.114, 9.969, 17.536], [4.898, 0.587, 23.638], [10.152, 8.316, 21.876], [3.151, 8.317, 21.876], [4.915, 9.677, 19.758], [8.401, 7.204, 22.161], [3.3, 5.406, 19.549], [1.48, 4.461, 19.885], [4.9, 7.205, 22.162], [3.153, 4.54, 23.268], [1.358, 1.717, 20.081], [1.402, 5.836, 23.637], [8.545, 6.939, 20.06], [6.87, 5.776, 19.528], [8.324, 9.783, 19.204], [0.378, 3.427, 13.989], [1.42, 8.169, 18.43], [6.86, 7.404, 18.276], [8.402, 3.397, 23.693], [3.071, 3.899, 17.981], [10.149, 5.788, 21.681], [7.529, 4.749, 17.613], [8.402, 1.954, 22.168], [5.198, 4.501, 19.244], [1.401, 3.394, 23.696], [3.144, 0.538, 21.682], [2.363, 1.26, 17.896], [3.152, 5.789, 21.682], [10.147, 0.538, 21.683], [3.142, 0.302, 19.585], [4.901, 8.645, 23.689], [6.649, 0.539, 21.682], [8.534, 3.064, 18.446], [4.758, 1.712, 19.806], [1.398, 0.586, 23.64], [6.653, 5.788, 21.678], [6.654, 3.067, 21.879], [3.15, 9.792, 23.266], [10.369, 10.216, 15.631], [8.99, 2.802, 13.738], [7.966, 6.72, 13.527], [7.381, 5.997, 15.254], [0.015, 9.608, 17.741], [9.128, 5.114, 13.114], [10.241, 4.227, 18.057], [1.623, 8.972, 15.422], [1.506, 1.121, 15.137], [4.508, 9.757, 15.401], [8.607, 2.387, 11.857], [9.282, 0.791, 14.216], [2.772, 0.11, 16.252], [3.575, 3.078, 13.776], [8.056, 3.398, 15.4], [9.037, 9.491, 11.42], [7.768, 9.841, 14.175], [3.148, 9.383, 17.868], [1.283, 6.983, 20.055], [1.85, 2.15, 13.396], [5.25, 5.152, 12.754], [0.633, 5.296, 12.646]]}, "structure_after_r2SCAN": {"cell_angstrom": [10.5, 10.5, 29.0], "elements": "O O O O O O O O O O Si O O Si O Si O Si Si Si O O Si O Si Si O O O O O O O O O Si Si Si Si O O O O Si Si Si Si O O O O O O Si O Si Si Si O Si Si O O O Si O O O O O O O Hf O O Hf O O O Hf Hf O Hf O Hf Hf Hf Hf O Hf O O Hf O O O Hf Hf Hf O O O O O O O O O O O O Hf Hf O Hf Hf O O O Hf O O Hf O O O O O Hf O O O O O O Hf O O Hf O O O O Hf Mg Sn Sn O O O O O O O O O Sn O O Mg Sn O O Sn O Sn", "tags": "0000001010011001100101110011100000010111111100110101001010111010101111111112112222111122112121221122222111122212112212111111212121221221221122221111111111111111111111", "positions_angstrom": [[5.554, 1.892, 6.28], [6.562, 4.452, 5.772], [10.26, 9.547, 7.718], [0.335, 1.472, 8.836], [4.855, 10.169, 7.645], [3.696, 0.195, 5.304], [2.099, 4.696, 9.573], [0.95, 10.071, 5.391], [6.503, 8.351, 14.105], [6.982, 8.707, 7.746], [5.445, 3.518, 6.575], [8.825, 9.161, 15.753], [6.419, 1.529, 10.589], [2.313, 3.588, 6.208], [0.058, 5.784, 7.983], [3.492, 7.703, 9.744], [3.767, 7.508, 14.202], [0.138, 5.9, 6.369], [1.889, 1.726, 8.44], [5.819, 0.347, 15.939], [4.656, 7.613, 8.55], [2.105, 7.143, 9.148], [3.934, 4.34, 12.692], [8.723, 0.673, 9.69], [2.177, 0.62, 5.764], [10.296, 10.442, 9.046], [7.905, 3.491, 9.534], [4.652, 10.424, 12.02], [1.386, 3.329, 11.59], [8.821, 9.131, 5.687], [3.919, 3.954, 6.117], [5.776, 3.847, 8.164], [0.394, 7.495, 6.019], [2.238, 0.575, 7.373], [6.264, 9.827, 5.504], [6.042, 0.063, 11.184], [7.304, 8.705, 6.132], [7.269, 4.658, 15.8], [1.043, 5.913, 9.344], [3.977, 3.725, 11.175], [0.126, 9.536, 10.287], [0.242, 6.043, 10.752], [3.172, 9.238, 10.24], [5.607, 6.207, 11.421], [7.601, 5.665, 6.215], [6.919, 4.729, 8.968], [7.971, 2.049, 10.337], [6.872, 0.798, 14.864], [7.612, 5.646, 7.837], [6.166, 5.455, 10.13], [9.173, 5.46, 5.768], [2.389, 8.917, 12.71], [2.057, 3.175, 7.756], [10.387, 9.056, 6.175], [2.185, 0.774, 11.958], [5.102, 0.3, 6.161], [2.201, 7.983, 14.008], [5.566, 8.991, 8.51], [4.223, 6.956, 11.008], [3.088, 9.969, 11.705], [2.572, 3.442, 10.449], [7.103, 7.134, 5.678], [6.882, 7.104, 11.825], [1.957, 2.213, 5.342], [5.08, 8.159, 14.847], [1.336, 4.87, 5.858], [5.98, 9.464, 9.991], [0.99, 6.938, 13.844], [5.745, 4.137, 15.91], [2.688, 5.34, 12.82], [2.806, 1.994, 9.726], [7.342, 10.186, 12.099], [5.13, 3.181, 17.512], [3.306, 6.978, 17.953], [10.435, 7.129, 17.701], [1.637, 7.302, 21.852], [9.076, 8.45, 13.028], [8.655, 4.485, 19.626], [8.637, 5.936, 23.328], [10.387, 4.637, 22.957], [5.139, 2.053, 21.855], [5.139, 5.933, 23.324], [10.4, 5.722, 19.275], [8.633, 1.768, 19.727], [1.517, 3.084, 18.158], [8.833, 8.41, 17.593], [6.885, 9.886, 22.954], [6.89, 4.64, 22.955], [6.95, 2.135, 17.803], [6.779, 0.579, 19.173], [6.886, 8.413, 21.562], [4.693, 1.449, 16.321], [1.636, 2.051, 21.856], [1.648, 9.723, 19.556], [1.636, 8.742, 23.377], [8.635, 0.684, 23.331], [5.106, 8.209, 18.077], [10.385, 0.41, 19.198], [10.385, 9.887, 22.955], [3.388, 3.162, 21.57], [10.387, 3.163, 21.569], [8.634, 8.742, 23.374], [5.14, 3.493, 23.381], [5.247, 7.498, 16.259], [10.296, 1.816, 17.752], [5.177, 6.954, 19.723], [6.31, 10.047, 17.265], [5.134, 0.684, 23.327], [10.387, 8.413, 21.565], [3.387, 8.414, 21.565], [5.151, 9.772, 19.5], [8.636, 7.301, 21.85], [3.494, 5.498, 19.249], [1.679, 4.539, 19.579], [5.136, 7.301, 21.85], [3.388, 4.637, 22.957], [1.581, 1.82, 19.773], [1.638, 5.932, 23.325], [8.781, 7.048, 19.722], [7.076, 5.847, 19.234], [8.534, 9.876, 18.958], [0.489, 3.457, 13.924], [1.647, 8.254, 18.122], [7.062, 7.491, 18.005], [8.638, 3.494, 23.381], [3.276, 3.988, 17.696], [10.384, 5.884, 21.369], [7.673, 4.847, 17.39], [8.637, 2.05, 21.857], [5.394, 4.589, 18.979], [1.636, 3.491, 23.384], [3.38, 0.635, 21.37], [2.54, 1.324, 17.607], [3.387, 5.886, 21.37], [10.383, 0.635, 21.372], [3.365, 0.391, 19.299], [5.137, 8.741, 23.378], [6.884, 0.635, 21.37], [8.745, 3.146, 18.13], [4.966, 1.816, 19.488], [1.634, 0.682, 23.329], [6.889, 5.885, 21.367], [6.89, 3.164, 21.568], [3.386, 9.888, 22.955], [10.558, 10.264, 15.462], [9.12, 2.812, 13.639], [8.08, 6.757, 13.321], [7.531, 6.038, 15.046], [0.202, 9.686, 17.51], [9.227, 5.121, 12.984], [10.444, 4.315, 17.743], [1.829, 8.951, 15.366], [1.65, 1.088, 14.923], [4.695, 9.814, 15.151], [8.647, 2.385, 11.797], [9.464, 0.821, 14.069], [2.98, 0.161, 16.008], [3.684, 3.077, 13.699], [8.267, 3.437, 15.32], [9.007, 9.461, 11.253], [7.96, 9.87, 14.021], [3.396, 9.48, 17.628], [1.526, 7.062, 19.746], [1.948, 2.204, 13.258], [5.32, 5.217, 12.711], [0.73, 5.321, 12.582]]}, "run_times": ["melt and quench of 2 cells with the learned potential PET-MAD, 64 runs (166 atoms): 2,126 to 6,181 s each on 4 vCPUs (AMD EPYC, Intel Xeon).", "r²SCAN relaxation, 127 runs (166 atoms): 137 to 1,280 s each on 16 vCPUs (AMD EPYC, Intel Xeon).", "HSE06 single point, 4 runs (166 atoms): 487 to 764 s each on 16 vCPUs (AMD EPYC, Intel Xeon)."]}